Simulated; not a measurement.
{"formula": "Cs2RbTlI4", "space_group": "P2/m", "property": "refractive index and optical absorption", "method": {"name": "r²SCAN with spin–orbit coupling, by independent particles, with the shift that would give HSE06's gap without the coupling, and without excitons, local fields or phonons", "program": "dft", "known_error": "In our tests it missed 15 measured gaps of compounds of Tl, Pb or Bi by 0.4 eV on average, mostly too low, and eight refractive indices were 4% too high."}, "notes": ["Each transition is smeared by 0.1 eV, which limits how well an onset is placed.", "In our tests on five halides of Tl or Pb, HSE06's gap with the coupling was 0.4 to 1.0 eV narrower than the measured one.", "The remaining notes are on the crystal's structure and ground state.", "Without spin–orbit coupling, the gap in r²SCAN+rVV10 of a halide of Tl or Pb is typically about 10% too narrow.", "With spin–orbit coupling a gap in r²SCAN+rVV10 is usually too narrow, so it needn't be nearer the real one than the gap without."], "values": {"refractive_index_at_long_wavelengths": 1.85, "electronic_permittivity": 3.43, "refractive_index_at_589_nm": 1.92, "refractive_index_at_589_nm_by_polarisation": {"at 36° from c": 1.91, "at 17° from a": 1.92, "along b": 1.93}, "birefringence_at_long_wavelengths": 0.013, "birefringence_at_589_nm": 0.019, "abbe_number": 16, "onset_of_direct_absorption_at_1_per_μm_eV": 3.89, "onset_above_band_gap_eV": 0.06, "onset_of_direct_absorption_at_10_per_μm_eV": 4.11, "direct_absorption_at_589_nm_per_μm": 0, "efficiency_of_an_ideal_solar_cell_0.5_μm_thick_by_direct_absorption_percent": 0.1}, "structure": {"cell": {"a": 9.034, "b": 5.214, "c": 9.09, "beta": 109.3}, "sites": [["Cs", "1a", 0, 0, 0], ["Cs", "1e", 0.5, 0.5, 0], ["Rb", "1f", 0, 0.5, 0.5], ["Tl", "1g", 0.5, 0, 0.5], ["I", "2m", 0.2495, 0, 0.7301], ["I", "2n", 0.2633, 0.5, 0.2732]], "relaxed_in": "r²SCAN+rVV10", "starting_structure": "a calculated one from the Alexandria database"}, "ground_state": {"method": "r²SCAN+rVV10", "program": "dft", "energy_above_hull_meV_per_atom": 34, "magnetic_order": "none"}, "notes_on_the_results": {"notes": ["Every transition is moved up by 0.38 eV, which without the coupling would make the least direct gap 4.32 eV, as in HSE06. The coupling narrows r²SCAN's least direct gap by 0.43 eV, to 3.51 eV, which the shift makes 3.89 eV. It narrows r²SCAN's band gap by 0.40 eV, and the same change turns the 4.22 eV in HSE06 into 3.83 eV.", "The polarisations' onsets lie close together: their spread, from where one reaches 1 per μm to where all do, is 0.01 eV.", "Up to 11 eV, the mean ε₂, smoothed by 0.1 eV, has peaks of 2.8 at 4.9 eV and 4.3 at 5.7 eV.", "Without the coupling, by the same functional and shift, absorption would reach 1 per μm at 4.35 eV, which is 0.13 eV above its band gap of 4.22 eV; the spread between polarisations would be 0.25 eV; the index at 589 nm would be 1.89; the Abbe number would be 19.5; a film's efficiency would be 0.0%."]}, "run_times": {"this_property": ["r²SCAN single point, 2 runs (8 atoms): 11 s (32 k-points) and 25 s (96 k-points) on 4 vCPUs (Intel Xeon).", "r²SCAN single point with band energies (8 atoms, 32 k-points, bands at 78 k-points): 13 s on 16 vCPUs (Intel Xeon).", "r²SCAN single point with band energies (8 atoms, 32 k-points, bands at 55 k-points): 35 s on 4 vCPUs (Intel Xeon).", "HSE06 single point with band energies (8 atoms, 12 k-points, bands at 6 k-points): 15 s on 16 vCPUs (Intel Xeon).", "r²SCAN+SOC single point with band energies (8 atoms, 32 k-points, with a search for the band edges over many further k-points): 17 s on 16 vCPUs (Intel Xeon).", "r²SCAN+SOC single point with independent-particle optics (8 atoms, 80 k-points, 640-point k-mesh for the optics, 240 bands): 4.5 min on 16 vCPUs (Intel Xeon).", "r²SCAN single point with independent-particle optics (8 atoms, 80 k-points, 640-point k-mesh for the optics, 120 bands): 27 s on 16 vCPUs (AMD EPYC).", "r²SCAN single point with independent-particle optics (8 atoms, 48 k-points, 120 bands, k·p interpolation between the k-points): 77 s on 4 vCPUs (Intel Xeon).", "Together these used 1.7 vCPU-hours."]}}